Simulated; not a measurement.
{"formula": "Ca2NiVO6", "space_group": "P2_1/m", "property": "plasma frequency and Fermi velocity", "method": {"name": "r²SCAN+U (U = 2.4 eV on Ni and 1 eV on V)", "program": "The DFT code and BoltzTraP2 26.3.1", "known_error": "In our tests on 28 metals, its plasma frequencies missed the measured ones by 13% in the median and were mostly too high, most of all in the magnets Fe and FeSn, at 1.7 and 2.6 times the measured."}, "notes": ["BoltzTraP2 interpolated the bands from 284 irreducible k-points. The sums over the Fermi surface are at 300 K, without spin–orbit coupling. The plasma frequency is Drude's, unscreened. All electrons are taken to have one mean free path λ, which isn't calculated. Correlations that make electrons heavier are left out.", "These figures depend on the U, and this method can leave a real Mott insulator metallic.", "These are the figures of the magnetic order that is given, and can change much with that order.", "The remaining notes are on the crystal's structure and ground state.", "r²SCAN+U can choose the wrong magnetic order, or give one to a crystal that really has none."], "caution": "The crystal's structure or ground state is in some doubt; see the notes after the results.", "values": {"plasma_frequency_eV": 1.77, "rms_fermi_velocity_1e5_m_per_s": 2.88, "resistivity_times_mean_free_path_1e-16_ohm_m2": 47.6, "lowest_plasma_frequency_eV": 1.61, "highest_plasma_frequency_eV": 1.9, "resistivity_times_mean_free_path_along_best_axis_1e-16_ohm_m2": 38.4, "resistivity_times_mean_free_path_along_worst_axis_1e-16_ohm_m2": 59.3, "spin_polarisation_of_current_percent": 100}, "structure": {"cell": {"a": 5.292, "b": 7.45, "c": 5.356, "beta": 90.36}, "sites": [["Ca", "2e", 0.0059, 0.25, 0.4525], ["Ca", "2e", 0.4906, 0.25, 0.962], ["Ni", "2a", 0, 0, 0], ["V", "2d", 0.5, 0, 0.5], ["O", "2e", 0.57, 0.25, 0.5143], ["O", "2e", 0.9204, 0.25, 0.0185], ["O", "4f", 0.2222, 0.0366, 0.7025], ["O", "4f", 0.2973, 0.0366, 0.2214]], "relaxed_in": "r²SCAN+U (U = 2.4 eV on Ni and 1 eV on V)", "starting_structure": "a calculated one from the Open Quantum Materials Database"}, "ground_state": {"method": "r²SCAN+U", "program": "dft", "energy_above_hull_meV_per_atom": 102, "magnetic_order": "ferromagnetic", "kind_of_order_is_decided_in_this_method": false}, "notes_on_the_results": {"notes": ["The plasma frequency is 1.90 eV at 20° from [101], 1.78 at 21° from [10−1] and 1.61 along b, with a root mean square of 1.77.", "The resistivity times λ is 38.4 × 10⁻¹⁶ Ω m² at 8° from [101], 49.6 at 9° from [10−1] and 59.3 along b, with a harmonic mean of 47.6.", "The mean plasma frequency is 1.77 eV for the majority spin and 0.00 eV for the minority spin, which add in squares. In these sums the two spins have 0.15 and 0.00 states per eV and atom. With one relaxation time, the current's spin polarisation is 100%, in favour of the majority spin.", "The remaining notes are on the crystal's structure and ground state.", "The magnetic order is undecided, since the lowest states are too close to rank with confidence.", "The crystal comes out as a metal with its U, which suits insulators: a U favours moments, and an order of charges or orbitals that would open a gap can be missed."]}, "run_times": {"this_property": ["r²SCAN+U single point with band energies, 3 runs (20 atoms, 448 k-points, spin-polarised): from 49 s (bands at 108 k-points) to 79 s (bands at 320 k-points) on 16 vCPUs (AMD EPYC), summing to 3.2 min.", "BoltzTraP2, band interpolation and Boltzmann transport, 2 runs (20 atoms, 6 bands): 3 s (108 irreducible k-points) and 3 s (284 irreducible k-points) on 4 vCPUs (Intel Xeon).", "Together these used 52 vCPU-minutes."]}}